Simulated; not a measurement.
{"formula": "CuSc7S5", "space_group": "Cmcm", "property": "electric field gradients and quadrupole couplings", "method": {"name": "r²SCAN", "program": "dft", "known_error": "In our tests on 74 crystals, 83 quadrupole couplings of various elements lay typically 10% from the measured ones, and within 25% four times in five, though small ones can be far off."}, "notes": ["The gradients are for atoms at rest. Vzz is the tensor's principal value of largest size. A coupling is the size of eQVzz/h, for the isotope's tabulated quadrupole moment Q (Stone, IAEA, INDC(NDS)-0833, 2021). A site's number counts its element's sites in the structure's order."], "caution": "Some of these results are doubtful; see the notes after them.", "values": {"sites": {"Cu": {"Vzz_1e21_V_per_m2": -3.37, "asymmetry": 0.13, "Vzz_axis": "along c", "isotope": "63Cu", "quadrupole_coupling_size_MHz": 17.9, "highest_NQR_line_MHz": 8.98}, "Sc1": {"Vzz_1e21_V_per_m2": 0.23, "asymmetry": 0.27, "isotope": "45Sc", "quadrupole_coupling_size_MHz": 1.2, "highest_NQR_line_MHz": 0.256}, "Sc2": {"Vzz_1e21_V_per_m2": 0.6, "asymmetry": 0.0, "isotope": "45Sc", "quadrupole_coupling_size_MHz": 3.18, "highest_NQR_line_MHz": 0.682}, "Sc3": {"Vzz_1e21_V_per_m2": -1.85, "asymmetry": 0.2, "isotope": "45Sc", "quadrupole_coupling_size_MHz": 9.85, "highest_NQR_line_MHz": 2.1}, "Sc4": {"Vzz_1e21_V_per_m2": -0.5, "asymmetry": 0.07, "isotope": "45Sc", "quadrupole_coupling_size_MHz": 2.67, "highest_NQR_line_MHz": 0.573}, "S1": {"Vzz_1e21_V_per_m2": 0.94, "asymmetry": 0.1, "isotope": "33S", "quadrupole_coupling_size_MHz": 1.58, "highest_NQR_line_MHz": 0.792}, "S2": {"Vzz_1e21_V_per_m2": -0.53, "asymmetry": 0.66, "isotope": "33S", "quadrupole_coupling_size_MHz": 0.884, "highest_NQR_line_MHz": 0.473}, "S3": {"Vzz_1e21_V_per_m2": -0.45, "asymmetry": 0.47, "isotope": "33S", "quadrupole_coupling_size_MHz": 0.76, "highest_NQR_line_MHz": 0.394}}}, "structure": {"cell": {"a": 3.646, "b": 12.012, "c": 21.9}, "sites": [["Cu", "4c", 0, 0.201, 0.25], ["Sc", "4c", 0, 0.5354, 0.25], ["Sc", "8f", 0, 0.0889, 0.112], ["Sc", "8f", 0, 0.1881, 0.6781], ["Sc", "8f", 0, 0.3625, 0.0374], ["S", "4a", 0, 0, 0], ["S", "8f", 0, 0.2763, 0.5717], ["S", "8f", 0, 0.4504, 0.1429]], "relaxed_in": "r²SCAN", "starting_structure": "a calculated one from the Alexandria database"}, "ground_state": {"method": "r²SCAN", "program": "dft", "energy_above_hull_meV_per_atom": 5, "magnetic_order": "none"}, "notes_on_the_results": {"notes": ["At Cu, a coarser mesh of k-points changes the gradient by 6%.", "By Löwdin's projections, Cu's d orbitals hold 9.66 electrons, and dxy + dx²−y² − (dxz + dyz)/2 − dz² is −0.01, with z along the axis of Vzz. These counts move charge from anions to cations, so they compare only between sites with like neighbours, and to about 0.03 electron. A positive imbalance makes Vzz more positive, but uneven p orbitals, which aren't counted, often outweigh it.", "At Sc1, Sc2, Sc3, Sc4, S1, S2 and S3, a coarser mesh of k-points may change the gradient by up to a quarter, or by 0.04 × 10²¹ V/m² where it is small."]}, "run_times": {"this_property": ["r²SCAN single point with electric field gradients, 2 runs (26 atoms): 30 s (160 k-points) and 56 s (300 k-points) on 16 vCPUs (Intel Xeon).", "r²SCAN single point (26 atoms, 216 k-points): 24 s on 16 vCPUs (AMD EPYC).", "Together these used 29 vCPU-minutes."]}}